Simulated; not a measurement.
{"material": "amorphous SiO₂/largely crystalline HfO₂ with an oxide layer of 75% Ge and 25% Zr", "family": "dipole layers between amorphous silica and largely crystalline hafnia", "design": {"dopant": "Zr", "codopant": "Ge", "share": 75}, "added_cations_1e14_per_cm2": {"Ge": 5.44, "Zr": 1.81}, "method": "Learned potentials made this structure. NEP89 quenched the two films, and PET-MAD relaxed them, and then, with every mass set to 25 u, melted the middle of the stack at 5000 K, held it at 3200 K for 4.5 ps, cooled it to 1400 K in 9 ps and then to 100 K, and relaxed it. r²SCAN at 500 eV (PAW, Γ point, dipole correction) then relaxed it for up to 12 steps, towards 0.12 eV/Å. Atoms tagged 0 stayed where the potentials put them, and those tagged 2 moved as one body. The undoped stacks' and crystalline oxides' values were calculated beforehand in the DFT code, with the same PAW files. A threshold shift is the vacuum step of a blank, which is the same stack with a layer of HfO₂, less this stack's.", "check_against_measurements": "This method missed its check: for six elements, differences between mean shifts were 0.32 V off, where 0.25 was allowed and predicting no change gives 0.44. That supports a large change's direction, and not its size. The other quantities are unchecked. No measured shift was compared for Ge. No measured shift was compared for Zr.", "limits": "There is no silicon channel, gate metal or fixed charge, and the layer was put at the interface by hand. The potentials have no explicit long-range electrostatics. PET-MAD's energies favour large dipoles more than r²SCAN's do, so it probably exaggerates differences between layers. The slab's free faces can set its gap. The melt's height is fixed by an assumed volume for each oxide, which the added thickness mostly repeats.", "note": "This is one small glass. Its step scatters from glass to glass by 0.6 to 1.2 V, depending on the layer, so only the mean of many is a prediction. A state's shares are as the DFT code divides it among the atoms, and another division would give other shares.", "zero_of_the_shifts": "The blank only adds HfO₂ to HfO₂, which should shift nothing, yet its vacuum step lies 0.26 ± 0.05 V from that of the stack with no layer, for an unknown cause. So the zero of these shifts is unsure by about that much, and those from the blank were mostly more negative than the measured ones. This layer's mean shift is negative from the blank and positive from the stack with no layer, so the calculation doesn't show which way it moves a threshold.", "threshold_shift_of_all_cells_V": {"mean": -0.076, "standard_error": 0.07, "cells": 124, "mean_from_the_stack_with_no_layer": 0.179}, "r2SCAN": {"vacuum_step_hafnia_less_silica_eV": -0.973, "slab_gap_eV": 4.05, "highest_filled_state_shares": {"O": 0.95, "Si": 0.0, "Hf": 0.05, "Ge": 0.0, "Zr": 0.0}, "lowest_empty_state_shares": {"O": 0.55, "Si": 0.03, "Hf": 0.22, "Ge": 0.17, "Zr": 0.03}, "threshold_shift_V": -0.615, "largest_force_left_eV_per_angstrom": 0.081, "dopants": {"Ge": {"effective_coordination_number": 4.11, "oxygen_bond_angstrom": 1.764, "share_of_its_oxygens_on_Si": 0.45, "share_of_its_oxygens_on_Hf": 0.5}, "Zr": {"effective_coordination_number": 5.58, "oxygen_bond_angstrom": 2.081, "share_of_its_oxygens_on_Si": 0.08, "share_of_its_oxygens_on_Hf": 0.92}}, "Si_O_Si_bridges": 42, "oxygens_on_one_Si": 12, "O_O_bonds": 0}, "structure_from_the_learned_potentials": {"cell_angstrom": [10.5, 10.5, 29.0], "elements": "O Si O O Si O O O O O O O Si Si O O Si Si O O Si O O O O O O Si Si O Si Si O Si Si Si O Si O O O Si Si O O O O O Si Si O O Si Si O O O O O O Si O O O O Si O O O O Si O O O O Hf O O Hf O O O O O O O Hf O O O O O O Hf O O O O Hf O O O Hf Hf O O Hf Hf O O O O O O O O Hf O Hf O Hf Hf O Hf O Hf O Hf O Hf Hf O Hf O O Hf O Hf Hf O O Hf O Hf O O O O Ge O O Ge Ge Ge O O O O O Zr O Ge O Ge O Zr O O", "tags": "111010100010011100000100100111111011000101011111000100100001010010110010122222112211112221212122112212111122211111121222122221212111212122211211111111111111111111111111", "positions_angstrom": [[5.005, 4.48, 10.044], [1.942, 7.182, 11.62], [1.211, 3.373, 12.237], [10.174, 3.996, 5.216], [7.23, 1.686, 11.52], [6.128, 1.006, 5.694], [7.752, 1.516, 9.954], [4.032, 7.667, 8.317], [0.287, 7.834, 7.532], [8.171, 8.088, 7.881], [4.365, 10.09, 12.905], [9.475, 1.37, 5.607], [5.433, 10.312, 6.588], [4.122, 3.319, 9.294], [9.725, 8.653, 9.928], [9.389, 9.617, 12.538], [9.619, 8.668, 8.281], [2.504, 10.096, 6.849], [2.319, 4.42, 5.594], [2.261, 8.677, 6.047], [0.765, 8.012, 5.987], [6.788, 6.979, 9.884], [1.303, 0.606, 6.476], [10.314, 9.224, 5.376], [9.437, 8.425, 14.952], [5.412, 8.695, 6.27], [7.575, 3.194, 5.518], [3.382, 7.213, 14.422], [5.314, 9.65, 11.684], [5.028, 1.898, 9.498], [6.865, 6.992, 11.488], [9.854, 9.751, 14.116], [10.112, 4.176, 9.892], [4.936, 7.294, 7.013], [5.392, 4.296, 11.614], [2.766, 2.971, 11.966], [6.409, 2.52, 7.82], [6.594, 1.3, 8.881], [6.242, 6.45, 7.46], [2.884, 2.902, 10.321], [8.523, 5.543, 8.44], [9.616, 8.352, 11.543], [10.264, 0.127, 6.26], [6.477, 0.275, 11.692], [4.137, 5.878, 14.98], [2.991, 7.099, 12.848], [8.427, 7.273, 11.819], [5.984, 8.221, 12.038], [9.132, 2.937, 5.924], [0.816, 5.0, 5.848], [6.099, 10.469, 8.071], [2.486, 8.085, 10.418], [6.217, 2.586, 6.195], [9.75, 4.507, 8.313], [1.637, 5.729, 10.98], [9.269, 3.171, 7.528], [0.504, 5.069, 7.446], [4.152, 6.164, 6.136], [0.719, 6.55, 5.284], [4.56, 9.55, 10.253], [3.755, 4.588, 6.367], [2.09, 7.628, 15.28], [2.544, 9.824, 8.442], [3.454, 4.271, 7.931], [0.517, 7.762, 12.092], [7.463, 6.754, 8.453], [6.334, 2.988, 11.794], [8.484, 1.871, 12.52], [3.888, 0.28, 6.447], [4.923, 3.544, 5.868], [3.437, 8.789, 9.345], [9.679, 10.195, 7.723], [6.544, 10.089, 19.117], [2.791, 2.456, 21.764], [0.065, 2.447, 21.959], [4.195, 7.697, 22.254], [2.823, 0.698, 23.715], [8.075, 0.699, 23.716], [8.325, 9.303, 19.639], [3.77, 7.324, 17.602], [0.059, 5.944, 21.963], [8.069, 4.198, 23.73], [1.511, 4.625, 19.001], [6.273, 7.264, 16.87], [4.563, 8.268, 14.783], [6.02, 4.593, 16.627], [9.442, 4.194, 22.255], [2.819, 4.196, 23.725], [0.384, 0.692, 23.774], [9.308, 4.442, 20.127], [2.782, 5.941, 21.767], [5.458, 5.736, 19.078], [8.032, 5.942, 21.769], [7.343, 5.671, 19.761], [8.042, 2.458, 21.769], [0.066, 9.442, 21.956], [9.146, 0.649, 20.075], [4.136, 7.723, 20.129], [1.533, 2.446, 23.347], [8.072, 7.695, 23.72], [1.606, 7.14, 19.082], [5.63, 7.702, 23.784], [5.429, 8.24, 18.679], [8.52, 7.456, 16.479], [7.146, 3.7, 18.85], [0.553, 2.183, 18.849], [4.195, 4.198, 22.254], [6.784, 2.45, 23.351], [5.312, 9.446, 21.963], [4.889, 9.748, 17.379], [1.918, 9.926, 17.539], [3.995, 3.975, 12.412], [9.535, 7.599, 20.092], [3.885, 4.014, 20.058], [1.43, 2.093, 15.657], [0.38, 7.695, 23.779], [7.909, 3.824, 16.587], [5.635, 0.698, 23.777], [9.447, 7.693, 22.252], [5.628, 4.198, 23.783], [6.787, 0.34, 17.149], [4.201, 0.7, 22.251], [2.82, 7.695, 23.722], [6.779, 5.947, 23.355], [5.316, 2.451, 21.962], [1.194, 3.541, 16.985], [5.308, 5.95, 21.968], [2.257, 2.627, 19.785], [2.79, 9.445, 21.766], [3.266, 5.995, 19.364], [10.369, 6.029, 19.006], [2.955, 2.646, 17.834], [1.532, 9.442, 23.347], [7.086, 2.585, 15.173], [8.041, 9.445, 21.767], [9.083, 2.515, 19.21], [0.378, 4.194, 23.781], [9.452, 0.694, 22.249], [6.782, 9.447, 23.349], [3.427, 0.972, 19.706], [9.024, 0.453, 14.845], [1.528, 5.942, 23.351], [6.986, 7.693, 19.836], [3.493, 0.616, 17.709], [8.203, 1.812, 17.514], [6.238, 5.608, 12.079], [8.62, 5.559, 15.414], [6.327, 10.405, 15.217], [0.357, 4.628, 11.408], [8.282, 9.191, 17.53], [3.476, 0.442, 15.356], [4.9, 6.07, 16.56], [4.782, 9.962, 14.612], [2.048, 1.038, 14.434], [10.394, 7.156, 17.243], [2.792, 1.682, 12.975], [9.506, 3.195, 14.916], [9.772, 3.939, 17.564], [3.688, 4.963, 17.471], [5.069, 3.628, 18.277], [9.857, 5.154, 12.79], [10.018, 4.86, 14.517], [8.381, 6.068, 18.132], [8.414, 1.959, 14.262], [5.387, 1.773, 17.54], [1.783, 8.038, 17.194], [0.959, 4.91, 15.493], [0.943, 10.211, 14.126]]}, "structure_after_r2SCAN": {"cell_angstrom": [10.5, 10.5, 29.0], "elements": "O Si O O Si O O O O O O O Si Si O O Si Si O O Si O O O O O O Si Si O Si Si O Si Si Si O Si O O O Si Si O O O O O Si Si O O Si Si O O O O O O Si O O O O Si O O O O Si O O O O Hf O O Hf O O O O O O O Hf O O O O O O Hf O O O O Hf O O O Hf Hf O O Hf Hf O O O O O O O O Hf O Hf O Hf Hf O Hf O Hf O Hf O Hf Hf O Hf O O Hf O Hf Hf O O Hf O Hf O O O O Ge O O Ge Ge Ge O O O O O Zr O Ge O Ge O Zr O O", "tags": "111010100010011100000100100111111011000101011111000100100001010010110010122222112211112221212122112212111122211111121222122221212111212122211211111111111111111111111111", "positions_angstrom": [[5.038, 4.461, 10.018], [1.913, 7.114, 11.457], [1.35, 3.468, 12.235], [10.174, 3.996, 5.216], [7.321, 1.648, 11.45], [6.128, 1.006, 5.694], [7.811, 1.454, 9.885], [4.032, 7.667, 8.317], [0.287, 7.834, 7.532], [8.171, 8.088, 7.881], [4.333, 9.996, 12.781], [9.475, 1.37, 5.607], [5.433, 10.312, 6.588], [4.138, 3.324, 9.26], [9.746, 8.596, 9.903], [9.374, 9.551, 12.422], [9.619, 8.668, 8.281], [2.504, 10.096, 6.849], [2.319, 4.42, 5.594], [2.261, 8.677, 6.047], [0.765, 8.012, 5.987], [6.774, 6.964, 9.872], [1.303, 0.606, 6.476], [10.314, 9.224, 5.376], [9.457, 8.252, 14.732], [5.412, 8.695, 6.27], [7.575, 3.194, 5.518], [3.385, 7.017, 14.162], [5.354, 9.625, 11.607], [5.043, 1.898, 9.507], [6.88, 6.954, 11.471], [9.882, 9.614, 13.982], [10.099, 4.054, 9.846], [4.936, 7.294, 7.013], [5.473, 4.238, 11.572], [2.822, 2.89, 11.869], [6.409, 2.52, 7.82], [6.594, 1.3, 8.881], [6.242, 6.45, 7.46], [2.868, 2.907, 10.228], [8.523, 5.543, 8.44], [9.628, 8.255, 11.494], [10.264, 0.127, 6.26], [6.46, 0.303, 11.626], [4.146, 5.679, 14.677], [3.035, 6.888, 12.587], [8.454, 7.171, 11.774], [6.073, 8.234, 12.01], [9.132, 2.937, 5.924], [0.816, 5.0, 5.848], [6.099, 10.469, 8.071], [2.43, 8.139, 10.362], [6.217, 2.586, 6.195], [9.75, 4.507, 8.313], [1.551, 5.734, 10.698], [9.269, 3.171, 7.528], [0.504, 5.069, 7.446], [4.152, 6.164, 6.136], [0.719, 6.55, 5.284], [4.613, 9.5, 10.182], [3.755, 4.588, 6.367], [2.062, 7.414, 14.974], [2.544, 9.824, 8.442], [3.454, 4.271, 7.931], [0.522, 7.66, 12.056], [7.463, 6.754, 8.453], [6.536, 3.024, 11.699], [8.606, 1.734, 12.412], [3.888, 0.28, 6.447], [4.923, 3.544, 5.868], [3.437, 8.791, 9.322], [9.679, 10.195, 7.723], [6.536, 9.854, 18.807], [2.786, 2.187, 21.417], [0.06, 2.178, 21.612], [4.19, 7.428, 21.907], [2.818, 0.43, 23.368], [8.07, 0.43, 23.369], [8.303, 9.038, 19.321], [3.752, 7.073, 17.275], [0.054, 5.675, 21.616], [8.064, 3.929, 23.383], [1.524, 4.343, 18.76], [6.256, 7.045, 16.552], [4.534, 8.085, 14.555], [5.982, 4.38, 16.316], [9.437, 3.925, 21.908], [2.814, 3.927, 23.378], [0.379, 0.423, 23.427], [9.282, 4.181, 19.812], [2.777, 5.672, 21.42], [5.416, 5.493, 18.71], [8.027, 5.673, 21.422], [7.293, 5.432, 19.44], [8.037, 2.189, 21.422], [0.06, 9.173, 21.608], [9.158, 0.375, 19.745], [4.122, 7.471, 19.788], [1.528, 2.178, 23.0], [8.067, 7.426, 23.373], [1.58, 6.834, 18.736], [5.625, 7.433, 23.437], [5.411, 8.007, 18.332], [8.472, 7.249, 16.185], [7.131, 3.476, 18.512], [0.556, 1.934, 18.513], [4.19, 3.929, 21.907], [6.779, 2.181, 23.004], [5.306, 9.178, 21.616], [4.914, 9.512, 17.016], [1.941, 9.665, 17.25], [4.114, 3.773, 12.357], [9.483, 7.301, 19.74], [3.905, 3.743, 19.729], [1.447, 1.967, 15.347], [0.375, 7.426, 23.432], [7.933, 3.714, 16.404], [5.63, 0.429, 23.43], [9.442, 7.424, 21.904], [5.623, 3.929, 23.436], [6.85, 0.158, 16.864], [4.196, 0.431, 21.904], [2.815, 7.426, 23.375], [6.774, 5.678, 23.008], [5.311, 2.182, 21.615], [1.27, 3.378, 16.699], [5.303, 5.681, 21.621], [2.251, 2.355, 19.467], [2.784, 9.176, 21.419], [3.246, 5.736, 19.059], [10.34, 5.72, 18.663], [2.981, 2.371, 17.539], [1.526, 9.173, 23.0], [7.123, 2.425, 14.988], [8.036, 9.176, 21.42], [9.111, 2.245, 18.931], [0.372, 3.925, 23.434], [9.447, 0.425, 21.902], [6.777, 9.178, 23.002], [3.435, 0.688, 19.426], [9.091, 0.306, 14.765], [1.523, 5.673, 23.004], [6.954, 7.442, 19.492], [3.517, 0.353, 17.444], [8.269, 1.622, 17.236], [6.223, 5.594, 12.072], [8.607, 5.395, 15.142], [6.372, 10.22, 14.944], [0.406, 4.569, 11.292], [8.269, 8.99, 17.228], [3.49, 0.305, 15.152], [4.866, 5.837, 16.272], [4.786, 9.775, 14.464], [2.075, 0.863, 14.192], [10.332, 6.935, 16.962], [2.732, 1.5, 12.702], [9.57, 3.056, 14.764], [9.847, 3.836, 17.313], [3.592, 4.695, 17.127], [5.033, 3.387, 17.923], [9.84, 5.043, 12.619], [10.048, 4.715, 14.322], [8.297, 5.774, 17.776], [8.489, 1.805, 14.147], [5.406, 1.522, 17.283], [1.729, 7.79, 16.881], [1.005, 4.797, 15.266], [0.977, 10.026, 13.951]]}, "run_times": ["melt and quench of 2 cells with the learned potential PET-MAD, 64 runs (168 atoms): 2,061 to 5,232 s each on 4 vCPUs (AMD EPYC, Intel Xeon).", "r²SCAN relaxation, 128 runs (168 atoms): 105 to 713 s each on 16 vCPUs (AMD EPYC, Intel Xeon).", "HSE06 single point, 3 runs (168 atoms): 410 to 518 s each on 16 vCPUs (AMD EPYC)."]}